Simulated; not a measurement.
{"fragment": "CH3N(CH2)CH2", "formula": "C3H7N", "face": "Cu(111)", "about": "Part of a network of reactions for the thermal atomic layer deposition of Cu on itself. The slab was cut from the crystal at rev-vdW-DF2's lattice (a = 3.608 Å), and is 6.2 Å thick, with its lowest 50% of atoms held. In rev-vdW-DF2's tests of this slab with Cl, CO and an adatom, a finer k-mesh than the energies' moved an energy of adsorption by up to 0.02 eV (1.4%), a wider cell (where the site was the same) by 0.03 eV (2.2%), and more held layers by 0.04 eV (3.0%), where the percentages are of those energies' mean size.", "method": "Plane-wave PAW DFT. rev-vdW-DF2 made the structures and vibrations, from starts that learned potentials proposed, and r²SCAN+rVV10, optB88-vdW and RPBE are single points on those structures. optB88-vdW is close kin to rev-vdW-DF2, so their agreement shows little, and RPBE has no dispersion, so it binds large fragments too weakly. A star marks what is adsorbed. Each fragment is alone in its cell on a clean face, where a film that grows is crowded and rough. Energies are electronic, with no zero-point energy unless they say so. The slab is Cu64, with its lowest 32 atoms held, in a cell of 0.90 nm² by 22.5 Å, with a dipole correction. Its k-mesh is 2×2 shifted for structures and 4×4 shifted for energies, which are extrapolated from a Gaussian smearing of 0.2 eV. Each energy had a search for lower electronic states. rev-vdW-DF2's also tested for a magnet, and the other methods have spin only where it found one. Free molecules and solids were relaxed in rev-vdW-DF2 too, in cells and meshes of their own, and each method has one cutoff for them and the slab. Atoms count as bonded within 1.22 times the sum of their covalent radii plus 0.1 Å, and hollows of different stacking aren't told apart. Wavenumbers are with the slab held still, so by the reduced mass the stretch of a bond to one of its atoms is too low, by up to about half where that atom is much the lighter.", "search": "The learned potential PET-MAD relaxed 112 starts, which were made by docking it at random sites. It then tried 64 changes to the lowest. Another learned potential relaxed 144 more starts. DFT relaxed 4 of the proposed structures.", "known_errors": ["Against 9 binding energies of H, O and small molecules on Ru, Rh and Ir, derived from measurements, the mean absolute error was 0.33 eV (29% of the mean size) in rev-vdW-DF2, 0.49 (43%) in r²SCAN+rVV10, 0.33 (29%) in optB88-vdW and 0.29 (25%) in RPBE. In rev-vdW-DF2, all of them were too strong. RPBE's error is mostly that of NH₃ and two alkanes, which it binds too weakly or not at all. In rev-vdW-DF2, 7 differences between them of over 0.2 eV (0.61 on average) were 25% off, and 100% had the right sign. So rev-vdW-DF2 missed our pass mark (0.2 eV and 25%, with differences under 50% off and 85% right in sign). Trends between faces are barely tested. No measured case had a halogen, a precursor or a large ligand, or was on Mo or a compound.", "A random 75 early fragments were searched again, about three times as hard and from another seed. In rev-vdW-DF2 that found a state over 0.1 eV lower (3% of a mean formation energy) in 6 of them, by at most 0.8 eV. The larger ones among them had had about 50 to 65 starts on PET-MAD, where later ones have 112."], "formation_energy_eV": {"reaction": "3 CH4(g) + NH3(g) → CH3N(CH2)CH2* + 4 H2(g)", "rev-vdW-DF2": 3.52, "r²SCAN+rVV10": 3.78, "optB88-vdW": 3.45, "RPBE": 5.04, "range": "1.59 eV, 40% of their mean size (0.33 eV without RPBE)", "signs": "agree"}, "in_rev-vdW-DF2": {"bonded": "C to 1 Cu (×2)", "bonds_to_the_slab_Å": {"C1–Cu(s)": [2.14], "C5–Cu(s)": [2.14]}, "own_bonds_Å": {"C1–N4": 1.39, "N4–C5": 1.39, "N4–C8": 1.45}, "bader_charge_e": -0.04, "bader_charges_e": {"C1": 0.25, "N4": -1.09, "C5": 0.25, "C8": 0.33}, "work_function_eV": {"clean": 5.02, "with_it": 3.95}, "d_band_centre_of_the_bonded_atoms_when_clean_eV": -2.44, "largest_move_of_a_slab_atom_Å": 0.17, "wavenumbers_cm-1": "67 75 89 115 162 248 270 428 457 468 586 675 781 851 915 1063 1067 1072 1105 1319 1328 1379 1402 1419 1423 1459 2666 2997 2997 3002 3061 3093 3093", "poses_and_their_eV_above_it_on_the_structures_mesh": [["C to 1 Cu (×2)", 0.0], ["C to 1 Cu (×2)", 0.03], ["C to 1 Cu (×2); N to 1 Cu", 0.21]], "structure_Å": "C1 0.00 0.00 2.28; H2 -0.94 0.55 2.37; H3 0.85 0.51 2.74; N4 -0.11 -1.33 2.67; C5 -1.21 -2.09 2.28; H6 -2.16 -1.55 2.37; H7 -1.24 -3.08 2.74; C8 1.10 -2.03 3.02; H9 1.76 -1.38 3.60; H10 0.86 -2.94 3.59; H11 1.65 -2.34 2.09; Cu(s) 0.29 -0.01 0.16; Cu(s) -1.06 -2.35 0.16"}, "run_times": ["a search for a fragment's poses with the learned potential PET-MAD (75 atoms): 456 s on 16 vCPUs (Intel Xeon).", "relaxations with a learned potential, and not DFT (75 atoms): 18 s on one shared H100.", "rev-vdW-DF2 relaxation of a slab, 5 runs (64 to 75 atoms): 33 to 287 s each on 16 vCPUs (AMD EPYC, Intel Xeon).", "rev-vdW-DF2 single point on a slab, with a search for lower electronic states, 3 runs (64 to 75 atoms): 61 to 339 s each on 16 vCPUs (AMD EPYC, Intel Xeon).", "r²SCAN+rVV10 single point on a slab, with a search for lower electronic states, 2 runs (64 to 75 atoms): 156 to 339 s each on 16 vCPUs (AMD EPYC).", "optB88-vdW single point on a slab, with a search for lower electronic states, 2 runs (64 to 75 atoms): 51 to 100 s each on 16 vCPUs (AMD EPYC).", "RPBE single point on a slab, with a search for lower electronic states, 2 runs (64 to 75 atoms): 42 to 50 s each on 16 vCPUs (AMD EPYC).", "rev-vdW-DF2 force constants of an adsorbate by finite differences in the DFT code, 2 runs (75 atoms): 433 to 1,133 s each on 16 vCPUs (AMD EPYC, Intel Xeon)."]}